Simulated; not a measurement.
{"formula": "K2CdZnCl6", "space_group": "R-3", "property": "Bader charges", "method": {"name": "r²SCAN+rVV10, with Bader's analysis of the density", "program": "our DFT code", "known_error": "In our tests on over 100 crystals, our DFT code's and VASP's mean charges of an element differed by 0.01 e in the median, and by about 0.3 e at most, in perchlorates, where our DFT code's match a calculation with all the electrons."}, "notes": ["A Bader charge is not an oxidation state: in a salt it's usually smaller, and in an alloy it also counts how the atoms share the space.", "Our own script averages the atoms' charges, and gives any maximum of the density on a bond between two like atoms of a non-metal or metalloid to those atoms.", "The remaining notes are on the crystal's structure and ground state.", "The gap of a halide in r²SCAN+rVV10 is typically 25 to 35% too narrow, by our tests."], "values": {"mean_charges_e": {"K": 0.88, "Cd": 1.23, "Zn": 1.25, "Cl": -0.71}, "mean_basin_volumes_Å3": {"K": 21.5, "Cd": 15.4, "Zn": 10.2, "Cl": 29.6}}, "structure": {"cell": {"a": 7.104, "c": 16.903}, "sites": [["K", "6c", 0, 0, 0.2521], ["Cd", "3a", 0, 0, 0], ["Zn", "3b", 0, 0, 0.5], ["Cl", "18f", 0.0126, 0.4424, 0.2483]], "relaxed_in": "r²SCAN+rVV10", "starting_structure": "a calculated one from the Alexandria database"}, "ground_state": {"method": "r²SCAN+rVV10", "program": "our DFT code", "energy_above_hull_meV_per_atom": 39, "magnetic_order": "none"}, "run_times": {"this_property": ["Our DFT code, r²SCAN+rVV10 single point with Bader charges (10 atoms, 162 k-points): 12 s on 4 vCPUs (AMD EPYC)."]}}